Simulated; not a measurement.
{"formula": "Cu6Sn5", "space_group": "C2/c", "property": "the elastic constants, and the bulk, shear and Young's moduli", "method": {"name": "small strains, starting from the crystal as relaxed in OFR2", "program": "VASP 6.6.1", "run_in": "OFR2", "as_run": ["VASP strained the relaxed crystal, in OFR2."], "in_general": "The cell is strained slightly along each independent direction, its atoms are relaxed, and the elastic constants are read from the stresses, in the ground state's own method and magnetic order. The moduli are Hill's means for a dense polycrystal at 0 K. They say how a perfect crystal gives at first, and nothing of when it yields or breaks. Our DFT code, VASP or ABINIT gives the forces and stresses, and our own scripts fit the constants to them. Outside our DFT code they also relax the atoms, and they correct VASP's stress for its cutoff."}, "notes": ["VASP strained the relaxed crystal, in OFR2."], "structure": {"cell": {"a": 10.969, "b": 7.245, "c": 9.743, "beta": 98.45}, "sites": [["Cu", "4a", 0, 0, 0], ["Cu", "4e", 0, 0.1614, 0.25], ["Cu", "8f", 0.1016, 0.4745, 0.2043], ["Cu", "8f", 0.1935, 0.0048, 0.8911], ["Sn", "4e", 0, 0.8007, 0.25], ["Sn", "8f", 0.1086, 0.3371, 0.471], ["Sn", "8f", 0.2133, 0.156, 0.143]], "relaxed_in": "OFR2", "starting_structure": "a measured one from the Crystallography Open Database"}, "values": {"bulk_modulus_in_GPa": null, "shear_modulus_in_GPa": null, "Young's_modulus_in_GPa": null}, "notes_on_the_results": {"notes": ["Stiffness: no result. A strained cell's calculation didn't finish."]}, "run_times": {"this_calculation": ["The learned potential PET-OMat, finite-difference Hessian to precondition DFT's relaxation, 5 runs (22 atoms): 10 to 12 s each on 4 vCPUs (AMD EPYC), summing to 54 s.", "VASP, OFR2 relaxation in a fixed cell for the elastic constants, 4 runs (22 atoms, 486 k-points, 3 steps): 90 min to 4.3 h each on 32 vCPUs (AMD EPYC), summing to 10 h.", "VASP, OFR2 relaxation in a fixed cell for the elastic constants, unfinished (22 atoms, 486 k-points): 5.0 h on 32 vCPUs (AMD EPYC).", "Together these used 492 vCPU-hours."]}}